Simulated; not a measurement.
{"formula": "BiGaTe2", "space_group": "R-3m", "property": "band gap", "method": {"name": "HSE06, without phonons or spin–orbit coupling, but for the values that name the coupling", "program": "dft", "known_error": "In our tests on 27 semiconductors to which it gave under 1 eV, HSE06 missed the measured gap by 0.2 eV on average."}, "notes": ["HSE06's band edges were sought on its k-mesh, at points where the ground state's bands lie at or near their edges, and where its own levels pointed to a narrower gap. So a place that symmetry doesn't fix is usually taken from those bands, and is only rough.", "The change that spin–orbit coupling makes to the gap is from HSE06 made self-consistent with it.", "In our tests on 16 gaps under 4 eV, HSE06 with the coupling was 0.2 eV narrower than measured on average, and it can be 1 eV narrower in an ionic crystal.", "Coordinates of k are in the reciprocal axes of the conventional cell."], "caution": "Some of these results are doubtful; see the notes after them.", "structure": {"cell": {"a": 4.417, "c": 21.507}, "sites": [["Bi", "3a", 0, 0, 0], ["Ga", "3b", 0, 0, 0.5], ["Te", "6c", 0, 0, 0.2465]], "relaxed_in": "r²SCAN+rVV10", "starting_structure": "a calculated one from the Alexandria database"}, "values": {"band_gap_eV": 0.32, "gap_type": "indirect", "valence_top_at": "near k = (0.13, 0, 1.12)", "conduction_bottom_at": "Γ", "least_direct_gap_eV": 0.36, "least_direct_gap_at": "Γ", "band_gap_with_spin_orbit_eV": 0.0}, "ground_state": {"method": "r²SCAN+rVV10", "program": "dft", "energy_above_hull_meV_per_atom": 111, "band_gap_eV": 0.19, "band_gap_with_spin_orbit_eV": 0.0, "magnetic_order": "none"}, "notes_on_the_results": {"notes": ["With the coupling, any gap is under 0.05 eV.", "The remaining notes are on the crystal's structure and ground state.", "Spin–orbit coupling takes the ground state's density of states at the Fermi level from 0.00 to 0.02 per eV per atom."]}, "run_times": {"this_property": ["HSE06 single point with band energies, 4 runs (4 atoms, 108 k-points): from 12 s to 15 s (both of those: bands at 3 k-points) on 16 vCPUs (AMD EPYC), summing to 56 s.", "HSE06+SOC single point with band energies (4 atoms, 108 k-points, bands at 3 k-points): 93 s on 16 vCPUs (AMD EPYC).", "Together these used 40 vCPU-minutes."]}}